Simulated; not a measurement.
{"formula": "Fe2B3", "space_group": "P6_3/mmc", "property": "Bader charges", "method": {"name": "r²SCAN, with Bader's analysis of the density", "program": "our DFT code", "known_error": "In our tests on over 100 crystals, our DFT code's and VASP's mean charges of an element differed by 0.01 e in the median, and by about 0.3 e at most, in perchlorates, where our DFT code's match a calculation with all the electrons."}, "notes": ["Sites are numbered by element in the order of the structure's list, and are given only where an element's atoms differ by 0.05 e or more.", "A Bader charge is not an oxidation state: in a salt it's usually smaller, and in an alloy it also counts how the atoms share the space.", "Our own script averages the atoms' charges, and gives any maximum of the density on a bond between two like atoms of a non-metal or metalloid to those atoms.", "Electrons between the atoms, as in an electride, count as an atom's unless the density has a maximum there.", "The remaining notes are on the crystal's structure and ground state.", "r²SCAN puts the magnetic metals Cr, Fe and Co too low in energy beside many of their compounds, so one that has been made can seem unstable, most of all where that element is among its competing phases."], "caution": "The crystal's structure or ground state is in some doubt; see the notes after the results.", "values": {"mean_charges_e": {"Fe": 0.28, "B": -0.19}, "charges_of_unlike_sites_e": {"B1": -0.25, "B2": -0.16}, "mean_basin_volumes_Å3": {"Fe": 9.1, "B": 6.8}}, "structure": {"cell": {"a": 2.75, "c": 11.824}, "sites": [["Fe", "4f", "1/3", "2/3", 0.6409], ["B", "2c", "1/3", "2/3", 0.25], ["B", "4f", "1/3", "2/3", 0.033]], "relaxed_in": "r²SCAN", "starting_structure": "a calculated one from the Alexandria database"}, "ground_state": {"method": "r²SCAN", "program": "our DFT code", "energy_above_hull_meV_per_atom": 170, "magnetic_order": "antiferromagnetic", "kind_of_order_is_decided_in_this_method": false}, "notes_on_the_results": {"notes": ["The remaining notes are on the crystal's structure and ground state.", "The magnetic order is undecided, since the lowest states are too close to rank with confidence. DFT often gives a metal weak moments that the real one lacks, so this one's may not be real.", "In its magnetic order, a distortion strains the crystal by up to 0.3%, which is averaged out in the structure that is given."]}, "run_times": {"this_property": ["Our DFT code, r²SCAN single point with Bader charges (20 atoms, 810 k-points, spin-polarised): 45 s on 16 vCPUs (AMD EPYC)."]}}